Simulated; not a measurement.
{"formula": "Cs2UI2Br4", "space_group": "I4/mmm", "property": "magnetic ordering temperature, exchange couplings and magnons", "method": {"name": "r²SCAN+U (U = 1 eV on uranium) fit to collinear orders' energies, with a classical Monte Carlo", "program": "The DFT code and UppASD 6.0.2", "known_error": "Our tests had too few crystals with such spins to give its error."}, "notes": ["These values belong to the calculated collinear order, which may well not be the real one, and another order would have others.", "The couplings are from the energies of collinear orders, with the relaxed crystal held. 10 runs were made, in cells of up to 36 atoms. The k-meshes have 9 to 18 points.", "The Curie–Weiss temperature is much rougher than an ordering temperature, and can have the wrong sign where couplings compete.", "With the same couplings, quantum spins S would have mean-field and Curie–Weiss temperatures (S + 1)/S times as large as these classical ones.", "With a U the couplings and magnons may still be too strong. Classical spins order too low, which can hide that in the temperature.", "The remaining notes are on the crystal's structure and ground state.", "The ground state's moments on uranium are the spins alone, without the orbital moments that spin–orbit coupling brings. The real moments on uranium, and their order, may be quite different, or they may vanish.", "In our tests on UO₂, CeO₂ and CeF₃, the gap in r²SCAN+U was about 1 to 3 eV too narrow (against the measured gaps in Chen and Kaltsoyannis, J. Phys. Chem. C 126, 11426, 2022; Lukens et al., Chemical Science, 2023; and Itoh et al., Journal of Luminescence, 2009).", "With spin–orbit coupling a gap in r²SCAN+U is usually too narrow, so it needn't be nearer the real one than the gap without.", "r²SCAN+U can choose the wrong magnetic order, or give one to a crystal that really has none."], "caution": "Some of these results are doubtful; see the notes after them.", "structure": {"cell": {"a": 8.087, "c": 11.801}, "sites": [["Cs", "4d", 0, 0.5, 0.25], ["U", "2a", 0, 0, 0], ["I", "4e", 0, 0, 0.259], ["Br", "8h", 0.2421, 0.2421, 0]], "relaxed_in": "r²SCAN+U (U = 1 eV on uranium)", "starting_structure": "a calculated one from the Alexandria database"}, "values": {"curie_temperature_K": null}, "ground_state": {"method": "r²SCAN+U", "program": "dft", "energy_above_hull_meV_per_atom": 1, "magnetic_order": "ferromagnetic", "kind_of_order_is_decided_in_this_method": false}, "notes_on_the_results": {"notes": ["Because of the f moments of U, none of the figures below is given as a value.", "They are fitted to E = −Σ J e·e over pairs of unit vectors, so a positive J favours parallel spins. There are 2 couplings, out to 8.2 Å, which take in those of longer bonds. The fit misses the energies by 0.00 meV per spin, where those energies span 0.21 meV per spin. The spins are U 2.0 μB, by the orders' net moments. Spin–orbit coupling is left out, and the functional describes the f moments of U badly, so what follows may be far from the truth.", "The chief couplings in meV, each with the first atom's number of such neighbours: U–U −0.02 (4 at 8.09 Å), +0.03 (8 at 8.22 Å).", "All of one atom's couplings add up to: U +0.11 meV.", "In the model this order is stable against every small turn, so no spiral, canting or other order lies lower.", "In a classical Monte Carlo (UppASD) it orders at 0.18 K, against 0.41 K in mean field. The order's stiffness depends on distant couplings, which stand in for all longer ones, so the Monte Carlo's figure is rough. Couplings that oppose this order cancel 48% of those that favour it. The Monte Carlo's figure is sensitive to errors in that share. The Curie–Weiss temperature is +0.41 K for these classical spins.", "Magnons, by UppASD's linear spin-wave theory without anisotropy: their band is 0.41 meV wide, and the stiffness D of ħω = Dq² is 0.26 meV Å², the geometric mean of three principal values that run from 0.07 to 3.6. That is an exchange stiffness A of 0.00 pJ/m. But the long waves depend too much on distant couplings for that to be given as a value.", "The remaining notes are on the crystal's structure and ground state.", "The magnetic order is undecided, since the lowest states are too close to rank with confidence. The spins lie 8.1 Å or more apart and hardly couple, so they would be paramagnetic at all but the lowest temperatures."]}, "run_times": {"this_property": ["r²SCAN+U single point, 6 runs (18 atoms, spin-polarised): from 61 s (18 k-points) to 1.9 min (15 k-points) on 4 vCPUs (Intel Xeon), summing to 9.0 min.", "r²SCAN+U single point, 4 runs (36 atoms, spin-polarised): from 29 s to 2.0 min (both of those: 9 k-points) on 16 vCPUs, summing to 6.1 min.", "UppASD, classical Heisenberg Monte Carlo temperature scan with the model's ground state and spin waves (1 spin and 6 couplings per cell, supercells of some thousands of spins): 22 s on 16 vCPUs (AMD EPYC).", "Together these used 2.3 vCPU-hours."]}}